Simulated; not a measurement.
{"material": "amorphous As₂₇Ge₂₂Te₅₁", "family": "infrared chalcogenide glasses", "design": {"base": "Te", "second": "As", "second_percent": 27, "third": "Ge", "third_percent": 22, "fourth": null, "fourth_percent": 0}, "nominal_atomic_percent": {"As": 27.0, "Ge": 22.0, "Te": 51.0}, "method": "One cell of this glass, which learned potentials quenched from the melt and DFT then relaxed. One cell's values scatter about the glass's. The melts were cooled under a load, which was chosen to bring six trial glasses near their measured densities. So fast a quench leaves more disorder than a real glass has, and the composition may really crystallise or unmix. VASP then calculated the cells in r²SCAN+rVV10 at one k-point, without spin. A learned potential proposes how the ions follow a strain or a field, and directions in which it slides are pinned. That can leave one cell's modulus a fifth too high. The moduli are Voigt's averages, an upper bound. Neighbours are counted within 0.4 Å of the sum of their covalent radii but not across four-membered rings, and their means are over the atoms. The mean bond length averages each kind of bond's median. The formation energy is from the elements' crystals and molecules, with no correction. The electrons' responses are plain r²SCAN's. The spectrum is of independent electrons on a finer mesh, with the empty bands raised by HSE06's shift. Tauc's line is fitted where α is 100,000 to 400,000 per cm. The index is at 1550 nm, from that spectrum alone. The index leaves out the defects' absorption, below the Tauc gap or under 0.25 eV in r²SCAN. A nearly gapless cell's index can be a fifth from the others'.", "check_against_measurements": {"summary": "Against measurements on chalcogenide films and glasses, this method's mean error, and its root-mean-square error in a change, were: density 3% low and 4% (32 cases, and 1 with no value); Young's modulus 14% low and 20% (32 cases); index 7% high and 11% (18 cases); dielectric constant κ 4% high and 24% (8 cases, and 2 with no value); Tauc gap 22% low and 29% (27 cases). Over amorphous materials of all sorts, they were 1% high and 2% for 50 bond lengths, and 1% high and 13% for 53 coordination numbers. Between like materials the Tauc gap did no better than predicting no change. There were too few cases to judge dielectric constant κ. No formation energy or thermal conductivity was compared.", "properties": {"density": {"bar": "met", "least_change_taken_as_resolved": "10%"}, "Young's modulus": {"bar": "missed, with an error in a change of 20%, against a bar of 13% and 44% for predicting no change", "least_change_taken_as_resolved": "22%"}, "refractive index": {"bar": "missed, with an error in a change of 11%, against a bar of 3.5% and 22% for predicting no change", "least_change_taken_as_resolved": "13%"}, "mean bond length": {"bar": "missed, with an error in a change of 2.7% among films, against a bar of 2% and 22% for predicting no change", "least_change_taken_as_resolved": "4%"}, "mean coordination number": {"bar": "missed, with an error in a change of 13% (15% among films), against a bar of 10% and 69% for predicting no change", "least_change_taken_as_resolved": "17%"}}, "failed": {"Tauc gap, between like materials": "an error in a change of 29%, against a bar of 9% and 24% for predicting no change"}}, "atoms_in_the_cell": {"As": 26, "Ge": 22, "Te": 50}, "density_g_per_cm3": 5.237, "youngs_modulus_gpa": 21.764, "mean_coordination": 2.776, "mean_bond_length_angstrom": 2.623, "formation_energy_ev_per_atom": 0.083, "static_dielectric_constant": 22.399, "refractive_index": 4.136, "tauc_gap_ev": 0.755, "bulk_modulus_gpa": 17.103, "shear_modulus_gpa": 8.449, "electronic_dielectric_constant": 14.1, "hse06_gap_between_levels_at_gamma_ev": 0.902, "failures": [], "structure_from_the_learned_potential": {"cubic_cell_side_angstrom": 14.545, "positions_angstrom": {"As": [[4.957, 12.101, 2.599], [10.217, 5.563, 1.747], [1.359, 3.212, 10.698], [8.605, 5.215, 3.584], [5.144, 11.109, 11.594], [6.745, 1.618, 8.72], [2.553, 1.698, 2.681], [0.952, 2.867, 5.112], [3.154, 0.81, 8.26], [2.553, 4.104, 2.093], [0.333, 0.434, 1.604], [11.93, 4.757, 7.112], [4.572, 2.546, 9.374], [11.054, 11.621, 12.638], [2.696, 8.807, 12.872], [11.739, 5.33, 4.722], [4.984, 12.248, 9.38], [10.149, 3.458, 4.386], [0.672, 4.808, 3.6], [9.848, 6.961, 4.893], [4.359, 1.2, 4.715], [8.722, 12.987, 8.868], [10.305, 10.294, 1.855], [2.94, 13.547, 9.97], [3.859, 9.204, 10.717], [12.01, 7.524, 11.672]], "Ge": [[8.304, 12.665, 4.566], [5.261, 7.126, 0.472], [0.44, 6.358, 11.188], [5.557, 14.429, 2.976], [6.676, 13.964, 9.854], [13.564, 12.411, 9.602], [8.976, 1.498, 12.409], [12.256, 9.604, 8.797], [0.035, 9.677, 3.015], [3.739, 5.661, 5.812], [4.36, 4.793, 3.634], [5.847, 8.173, 7.838], [2.419, 7.725, 5.704], [0.276, 0.054, 7.463], [8.779, 5.334, 14.367], [5.893, 4.237, 12.431], [9.425, 10.349, 9.239], [10.447, 7.882, 2.659], [11.74, 1.053, 8.703], [1.537, 12.853, 1.315], [13.914, 3.996, 14.157], [8.604, 11.808, 12.962]], "Te": [[4.427, 1.106, 0.943], [8.755, 14.332, 6.546], [13.326, 0.098, 13.796], [10.505, 11.367, 4.284], [13.661, 14.112, 3.702], [10.34, 14.181, 10.59], [5.645, 6.987, 3.047], [3.264, 13.119, 13.903], [13.956, 11.258, 4.996], [9.568, 3.575, 6.955], [2.794, 5.471, 10.477], [2.641, 12.658, 3.678], [4.375, 9.569, 0.166], [12.31, 13.288, 7.317], [7.983, 9.562, 7.14], [2.367, 8.483, 3.208], [10.572, 7.551, 9.406], [7.034, 14.043, 12.544], [7.325, 3.195, 14.53], [14.285, 8.841, 10.517], [11.167, 9.149, 13.612], [0.013, 10.838, 0.717], [14.089, 0.584, 10.059], [11.717, 2.766, 13.335], [3.767, 5.404, 13.892], [1.899, 11.288, 12.215], [4.502, 1.905, 11.915], [6.202, 3.064, 4.283], [5.755, 7.398, 10.322], [14.394, 6.516, 13.774], [13.599, 4.419, 10.163], [6.15, 11.191, 4.751], [13.07, 7.624, 2.533], [2.131, 4.118, 7.175], [8.164, 3.078, 10.366], [7.51, 7.473, 13.807], [6.139, 5.826, 6.72], [4.861, 14.034, 6.782], [3.745, 9.525, 7.025], [13.127, 2.499, 6.227], [0.288, 6.74, 6.921], [11.101, 13.294, 0.144], [1.376, 2.571, 13.306], [12.917, 8.771, 6.278], [7.954, 11.067, 0.886], [10.374, 5.114, 12.318], [8.14, 0.162, 2.929], [7.602, 10.018, 11.313], [13.434, 3.533, 2.152], [1.447, 12.162, 8.268]]}}, "structure_relaxed_by_dft": {"cubic_cell_side_angstrom": 14.655, "positions_angstrom": {"As": [[5.016, 12.268, 2.61], [10.326, 5.579, 1.674], [1.385, 3.249, 10.885], [8.659, 5.301, 3.49], [4.816, 11.143, 11.859], [6.746, 1.436, 8.749], [2.742, 1.89, 2.694], [0.984, 2.934, 5.113], [3.205, 0.733, 8.262], [2.672, 4.285, 2.111], [0.267, 0.4, 1.656], [11.923, 4.656, 7.117], [4.615, 2.486, 9.366], [11.193, 11.791, 12.758], [2.896, 8.395, 13.148], [11.786, 5.434, 4.754], [4.866, 12.195, 9.583], [10.221, 3.539, 4.295], [0.751, 4.915, 3.598], [9.839, 7.065, 4.841], [4.36, 1.326, 4.716], [8.654, 12.906, 8.898], [10.347, 10.359, 1.771], [2.905, 13.647, 10.035], [3.854, 9.061, 10.942], [12.129, 7.608, 11.769]], "Ge": [[8.359, 12.744, 4.612], [5.467, 7.38, 0.691], [0.424, 6.432, 11.324], [5.608, 14.6, 3.034], [6.612, 13.908, 9.934], [13.709, 12.641, 9.76], [9.219, 1.262, 12.274], [12.384, 9.696, 8.853], [0.039, 9.735, 3.004], [3.749, 5.692, 5.896], [4.456, 4.938, 3.685], [5.864, 8.168, 7.957], [2.418, 7.77, 5.847], [0.25, 14.636, 7.32], [8.781, 5.464, 14.465], [6.098, 4.213, 12.253], [9.483, 10.326, 9.314], [10.468, 7.913, 2.564], [11.7, 0.961, 8.531], [1.533, 12.968, 1.388], [13.964, 4.057, 14.327], [8.72, 11.874, 12.997]], "Te": [[4.544, 1.167, 0.929], [8.861, 14.343, 6.651], [13.501, 0.112, 13.945], [10.511, 11.371, 4.23], [13.542, 14.104, 3.61], [10.386, 14.118, 10.503], [5.771, 7.183, 3.272], [3.212, 13.44, 14.079], [14.056, 11.377, 4.951], [9.565, 3.521, 6.862], [2.789, 5.53, 10.65], [2.709, 12.771, 3.74], [4.273, 9.672, 0.317], [12.454, 13.257, 7.357], [7.984, 9.537, 7.227], [2.404, 8.546, 3.325], [10.711, 7.641, 9.524], [7.162, 14.12, 12.608], [7.143, 3.473, 0.023], [14.35, 8.934, 10.703], [11.344, 9.279, 13.709], [0.055, 10.922, 0.715], [14.119, 0.746, 9.896], [11.738, 2.839, 13.507], [4.0, 5.904, 13.816], [2.145, 11.326, 12.373], [4.544, 1.956, 11.938], [6.261, 3.124, 4.238], [5.86, 7.434, 10.463], [14.467, 6.591, 13.914], [13.743, 4.447, 10.262], [6.186, 11.309, 4.787], [13.152, 7.706, 2.533], [2.113, 4.091, 7.215], [8.185, 2.923, 10.424], [7.737, 7.796, 14.17], [6.155, 5.835, 6.834], [4.906, 14.011, 6.839], [3.779, 9.56, 7.185], [13.196, 2.503, 6.023], [0.282, 6.74, 7.046], [11.26, 13.392, 0.181], [1.363, 2.681, 13.495], [13.118, 8.85, 6.349], [8.019, 11.205, 0.854], [10.362, 5.095, 12.413], [8.217, 0.16, 3.025], [7.701, 10.135, 11.346], [13.582, 3.602, 2.22], [1.397, 12.244, 8.356]]}}, "run_times": ["melt and quench on a learned NEP in LAMMPS, and an anneal on PET-MAD-S 1.6, 6 runs (96 to 102 atoms): 670 to 713 s each on 4 vCPUs (Intel Xeon).", "r²SCAN+rVV10 relaxation in VASP, 6 runs (96 to 102 atoms): 452 to 2,444 s each on 16 vCPUs (AMD EPYC, Intel Xeon).", "r²SCAN response to a field in VASP, 3 runs (96 to 102 atoms): 1,798 to 3,105 s each on 16 vCPUs (AMD EPYC, Intel Xeon).", "r²SCAN+rVV10 force constants in VASP, 3 runs (96 to 102 atoms): 465 to 714 s each on 16 vCPUs (AMD EPYC).", "r²SCAN+rVV10 elastic constants in VASP, 6 runs (96 to 102 atoms): 564 to 1,083 s each on 16 vCPUs (AMD EPYC, Intel Xeon).", "HSE06 levels in VASP, 4 runs (96 to 102 atoms): 144 to 196 s each on 16 vCPUs (AMD EPYC, Intel Xeon).", "r²SCAN optical spectrum in VASP, 4 runs (96 to 102 atoms): 462 to 579 s each on 16 vCPUs (AMD EPYC).", "r²SCAN response to a field in VASP, with no result: 63 s on 16 vCPUs (AMD EPYC)."]}